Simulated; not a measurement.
{"formula": "La4Au9Al13", "space_group": "P-6m2", "property": "Mössbauer parameters", "of": {"nucleus": "197Au"}, "method": {"name": "r²SCAN", "program": "dft", "known_error": "Those of linear gold(I) were 11 to 38% too small, and those of square-planar gold(III) up to 1.9 mm/s off, most of all where the measured one is near zero."}, "notes": ["Spin–orbit coupling is left out, which can move the gradients at and beside Au. In our tests it moved some heavy elements' by next to nothing, and Bi's in Bi₂Se₃ by over half.", "The line was fitted to shifts from −1.47 to +2.45 mm/s, so one outside that range may be further off."], "caution": "Some of these results are doubtful; see the notes after them.", "structure": {"cell": {"a": 11.726, "c": 4.287}, "sites": [["La", "1a", 0, 0, 0], ["La", "3k", 0.4627, 0.5373, 0.5], ["Au", "3j", 0.2077, 0.7923, 0], ["Au", "3j", 0.5816, 0.4184, 0], ["Au", "3k", 0.8753, 0.1247, 0.5], ["Al", "1c", "1/3", "2/3", 0], ["Al", "3k", 0.1346, 0.8654, 0.5], ["Al", "3k", 0.7486, 0.2514, 0.5], ["Al", "6l", 0.3232, 0.0432, 0]], "relaxed_in": "r²SCAN", "starting_structure": "a guess, made by putting other elements into another crystal's structure, and relaxing or resizing it with learned potentials"}, "values": {"sites": {"Au1": {"isomer_shift_mm_per_s": null, "quadrupole_splitting_mm_per_s": -0.35, "Vzz_1e21_V_per_m2": -3.21, "asymmetry": 0.37, "Vzz_axis": "at right angles to c"}, "Au2": {"isomer_shift_mm_per_s": null, "quadrupole_splitting_mm_per_s": 0.37, "Vzz_1e21_V_per_m2": 3.46, "asymmetry": 0.21, "Vzz_axis": "at right angles to c"}, "Au3": {"isomer_shift_mm_per_s": null, "quadrupole_splitting_mm_per_s": -0.82, "Vzz_1e21_V_per_m2": -7.29, "asymmetry": 0.6, "Vzz_axis": "along c"}}}, "ground_state": {"method": "r²SCAN", "program": "dft", "energy_above_hull_meV_per_atom": 0, "magnetic_order": "none"}, "notes_on_the_results": {"notes": ["The parameters are for atoms at rest. Velocities are for the γ ray of 77.3 keV. The splitting has the sign of eQVzz, for the ground level's tabulated quadrupole moment Q of +547 mb (Stone, IAEA, INDC(NDS)-0833, 2021). A site's number counts its element's sites in the structure's order.", "At Au1 the isomer shift comes out as +5.32 mm/s.", "At Au1, a coarser mesh of k-points changes the quadrupole splitting by 0.08 mm/s.", "At Au2 the isomer shift comes out as +4.52 mm/s.", "At Au3 the isomer shift comes out as +5.21 mm/s.", "At Au3, a coarser mesh of k-points changes the quadrupole splitting by 0.08 mm/s.", "By Löwdin's projections in the DFT code, Au1's d orbitals hold 9.51 electrons, and dxy + dx²−y² − (dxz + dyz)/2 − dz² is +0.01, with z along the axis of Vzz; Au2's d orbitals hold 9.56 electrons, and dxy + dx²−y² − (dxz + dyz)/2 − dz² is −0.04, with z along the axis of Vzz; Au3's d orbitals hold 9.51 electrons, and dxy + dx²−y² − (dxz + dyz)/2 − dz² is +0.01, with z along the axis of Vzz. These counts move charge from anions to cations, so they compare only between sites with like neighbours, and to about 0.03 electron. A positive imbalance makes Vzz more positive, but uneven p orbitals, which aren't counted, often outweigh it.", "The isomer shift is against a source in Pt, from the density at the nucleus by a straight line that is fitted to the measured shifts of 12 sites. It misses those by nearly a fifth of their range, so the shift isn't given as a value."]}, "run_times": {"this_property": ["r²SCAN single point with electric field gradients (26 atoms, 300 k-points): 5.5 min on 4 vCPUs (Intel Xeon).", "r²SCAN single point with electric field gradients on a coarser k-mesh as a check (26 atoms, 160 k-points): 75 s on 4 vCPUs (Intel Xeon).", "r²SCAN single point (26 atoms, 300 k-points): 45 s on 16 vCPUs (Intel Xeon).", "Together these used 39 vCPU-minutes."]}}